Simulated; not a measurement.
{"formula": "Ba4MgPu3O12", "space_group": "C2/m", "property": "magnetic ordering temperature, exchange couplings and magnons", "method": {"name": "r²SCAN+U (U = 1 eV on Pu) fit to collinear orders' energies, with a classical Monte Carlo", "program": "The DFT code and UppASD 6.0.2", "known_error": "Our tests had too few crystals with such spins to give its error."}, "notes": ["The couplings are from the energies of collinear orders, with the relaxed crystal held. 23 runs were made, in cells of up to 40 atoms. The k-meshes have 16 to 27 points.", "The Curie–Weiss temperature is much rougher than an ordering temperature, and can have the wrong sign where couplings compete.", "With a U the couplings and magnons may still be too strong. Classical spins order too low, which can hide that in the temperature.", "An element's sites are numbered as they come in the structure.", "The remaining notes are on the crystal's structure and ground state.", "The crystal's structure is within 0.1 Å of space group I4/m.", "With spin–orbit coupling a gap in r²SCAN+U is usually too narrow, so it needn't be nearer the real one than the gap without.", "r²SCAN+U can choose the wrong magnetic order, or give one to a crystal that really has none.", "With a U, an order of the f orbitals can distort a crystal far more than it really does."], "caution": "The crystal's structure or ground state is in some doubt; see the notes after the results.", "structure": {"cell": {"a": 12.091, "b": 8.693, "c": 8.552, "beta": 134.82}, "sites": [["Ba", "4e", 0.25, 0.25, 0], ["Ba", "4f", 0.25, 0.25, 0.5], ["Mg", "2a", 0, 0, 0], ["Pu", "2b", 0, 0.5, 0], ["Pu", "2c", 0, 0, 0.5], ["Pu", "2d", 0, 0.5, 0.5], ["O", "4g", 0, 0.2493, 0], ["O", "4h", 0, 0.2503, 0.5], ["O", "4i", 0.033, 0, 0.2916], ["O", "4i", 0.2446, 0, 0.7839], ["O", "4i", 0.2603, 0, 0.2252], ["O", "4i", 0.4557, 0, 0.7003]], "relaxed_in": "r²SCAN+U (U = 1 eV on Pu)", "starting_structure": "a calculated one from the Alexandria database"}, "values": {"curie_temperature_K": null}, "ground_state": {"method": "r²SCAN+U", "program": "dft", "energy_above_hull_meV_per_atom": 19, "magnetic_order": "ferrimagnetic"}, "notes_on_the_results": {"notes": ["Because of the f moments of Pu, none of the figures below is given as a value.", "They are fitted to E = −Σ J e·e over pairs of unit vectors, so a positive J favours parallel spins. There are 16 couplings, out to 8.6 Å, which take in those of longer bonds. Of the couplings, 5 are too small to tell from none, and taken as none. The fit misses the energies by 0.02 meV per spin, where those energies span 16 meV per spin. The spins are Pu3 3.0, Pu2 3.0 and Pu1 4.0 μB, by the orders' net moments. Spin–orbit coupling is left out, and the functional describes the f moments of Pu badly, so what follows may be far from the truth.", "The chief couplings in meV, each with the first atom's number of such neighbours and how their spins lie: Pu3–Pu1 −3.85 (2 at 4.28 Å, opposed), +0.10 (4 at 6.11 Å, opposed); Pu2–Pu1 +2.74 (2 at 4.29 Å, parallel), +0.17 (4 at 6.10 Å, parallel); Pu3–Pu2 −5.57 (2 at 4.35 Å, opposed), −0.24 (2 at 6.05 Å, opposed), −0.13 (2 at 6.07 Å, opposed); Pu3–Pu3 −0.03 (4 at 7.45 Å, parallel), −0.06 (2 at 8.55 Å, parallel); Pu2–Pu2 −0.03 (4 at 7.46 Å, parallel); Pu1–Pu1 +5.82 (2 at 8.55 Å, parallel).", "All of one atom's couplings add up to: Pu3 +19.0, Pu2 +17.9, Pu1 +25.1 meV. In such a sum each counts as positive where it favours this order. In the model, parallel spins lie 13 meV per spin above this order, with the structure held.", "In the model this order is stable against every small turn, so no spiral, canting or other order lies lower.", "In a classical Monte Carlo (UppASD) it orders at 54 K, against 82 K in mean field. The Curie–Weiss temperature is −6.6 K for these classical spins. In a ferrimagnet the Curie–Weiss temperature describes only the susceptibility far above the transition, and says little about the transition itself.", "Magnons, by UppASD's linear spin-wave theory without anisotropy: their band is 20 meV wide, and the stiffness D of ħω = Dq² is 117 meV Å², the geometric mean of three principal values that run from 52 to 290. That is an exchange stiffness A of 0.59 pJ/m.", "With the same couplings, quantum spins that all had one S would have mean-field and Curie–Weiss temperatures (S + 1)/S times as large as these classical ones. But the model's moments differ in size, and if the real spins do too, no such factor holds.", "The remaining notes are on the crystal's structure and ground state.", "The crystal's relaxation began in space group Im-3m with 20 atoms in the primitive cell, and didn't keep that symmetry.", "The ground state's moments on plutonium are the spins alone, without the orbital moments that spin–orbit coupling brings. The real moments on plutonium, and their order, may be quite different, or they may vanish."]}, "run_times": {"this_property": ["r²SCAN+U single point, 23 runs (spin-polarised): from 36 s (20 atoms, 3×3×3 k-mesh) to 13 min (40 atoms, 16 k-points) on 16 vCPUs, summing to 1.8 h.", "UppASD, classical Heisenberg Monte Carlo temperature scan with the model's ground state and spin waves (3 spins and 24 couplings per cell, supercells of some thousands of spins): 25 s on 16 vCPUs (AMD EPYC).", "Together these used 29 vCPU-hours."]}}